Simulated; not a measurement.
{"step": "TaCp(CO)4* + H* → Ta(CO)4* + CpH*", "abbreviations": {"CpH": "cyclopentadiene, C5H6", "Cp": "cyclopentadienyl, C5H5"}, "face": "Al₃Ta(110)", "about": "Part of a network of reactions for the thermal atomic layer deposition of Al3Ta on itself. The slab was cut from the crystal at rev-vdW-DF2's lattice (a = 3.846, c = 8.550 Å), and is 8.1 Å thick, with its lowest 57% of atoms held and Al outermost. In rev-vdW-DF2 it had the lowest surface energy of 23 endings of 9 low-index faces that aren't polar, each in its smallest cell, at chemical potentials midway between those of the film's equilibria with its two neighbouring solids. In rev-vdW-DF2's tests of this slab with Cl, CO and an adatom, a finer k-mesh than the energies' moved an energy of adsorption by up to 0.01 eV (0.7%), a wider cell (where the site was the same) by 0.01 eV (0.6%), and more held layers by 0.04 eV (2.3%), where the percentages are of those energies' mean size.", "method": "Plane-wave PAW DFT in our DFT code. rev-vdW-DF2 made the structures and vibrations, from starts that learned potentials proposed, and r²SCAN+rVV10, optB88-vdW and RPBE are single points on those structures. optB88-vdW is close kin to rev-vdW-DF2, so their agreement shows little, and RPBE has no dispersion, so it binds large fragments too weakly. A star marks what is adsorbed. Each fragment is alone in its cell on a clean face, where a film that grows is crowded and rough. Energies are electronic, with no zero-point energy unless they say so. The slab is Al88Ta24, with its lowest 64 atoms held, in a cell of 1.86 nm² by 27.5 Å, with a dipole correction. Its k-mesh is 2×2 shifted for structures and 3×3 shifted for energies, which are extrapolated from a Gaussian smearing of 0.2 eV. Each energy had a search for lower electronic states. rev-vdW-DF2's also tested for a magnet, and the other methods have spin only where it found one. Wavenumbers are with the slab held still, so by the reduced mass the stretch of a bond to one of its atoms is too low, by up to about half where that atom is much the lighter. Reactants and products are each at their lowest found, and apart, from runs that aren't among those timed here. For a metal complex that any cycle doses, a whole silane, H2, O2, O3 and N2O, that is only among the forms in which it lands from the gas. Atoms count as bonded within 1.22 times the sum of their covalent radii plus 0.1 Å, and hollows of different stacking aren't told apart.", "search": "The learned potential PET-MAD began 64 scans, and refined the lowest. Another learned potential climbed from 32 copies of the lowest tops. DFT tried 2 of the lowest paths, and a lower one may exist. Moves between sites and conformers are taken to be faster than the step. One calculator jumped between all these structures, which is the likely cause of any warning on its trajectory's energy.", "known_errors": ["Against 15 barriers of small molecules on Ru, Rh, Ir and NiAl, derived from measurements (three are those of functionals that match molecular beams, one of them RPBE), the mean absolute error was 0.41 eV (46% of the mean size) in rev-vdW-DF2, 0.50 (55%) in r²SCAN+rVV10, 0.35 (39%) in optB88-vdW and 0.16 (18%) in RPBE. On average rev-vdW-DF2 put the 7 from the gas 0.56 eV (77%) too low, the 5 splittings on the surface 0.29 eV (31%) too low and the 3 recombinations 0.28 eV (22%) too high. In rev-vdW-DF2, 29 differences between them of over 0.2 eV (0.87 on average) were 58% off, and 86% had the right sign. So rev-vdW-DF2 missed our pass mark (0.2 eV and 25%, with differences under 50% off and 85% right in sign). RPBE met it. Trends between faces are barely tested. No measured case had a halogen, a precursor or a large ligand, or was on Mo or a silicide.", "In all 26 whole reactions that were checked against tabulated enthalpies (of metal halides, carbonyls and RuO₄), all four methods put the way from the gaseous precursor to the film too far uphill, by a mean 1.6 to 1.9 eV a molecule (47% to 57% of the mean size). Their spread doesn't show this error, and how it's shared among the steps is unknown.", "A random 162 steps were searched again on PET-MAD alone, about three times as hard and from another seed. In rev-vdW-DF2 its top was over 0.1 eV lower (about 14% of a typical barrier) in 24, and that much higher in 11. Only 10 of the lower ones were converged saddles that lead to the products, and those were at most 0.5 eV lower.", "As a test of the program alone, VASP made r²SCAN+rVV10 single points on the same structures for 1099 steps of smaller fragments without spin. Its barriers differed from our DFT code's by a mean 0.004 eV (0.6% of their mean size), and by at most 0.03."], "outcome": "On the lowest proposed path DFT couldn't converge this step's saddle, so the barrier is only an estimate, which may be too high or too low. The top is no stationary point: DFT relaxed it with its reacting coordinates held where PET-MAD's path was highest, and with springs on any other bond within the adsorbate that was about to part. Its distances from the slab were held too, as a first relaxation slid away from that point or was otherwise unsound. ", "reaction_energy_eV": {"rev-vdW-DF2": -0.98, "r²SCAN+rVV10": -0.92, "optB88-vdW": -0.95, "RPBE": -1.32, "range": "0.40 eV, 38% of their mean size (0.06 eV without RPBE)", "signs": "agree"}, "in_rev-vdW-DF2": {"apart": {"TaCp(CO)4*": "Ta to 2 Al and 1 Ta; C to 2 Al and 1 Ta; O to 2 Al", "H*": "H to 2 Al", "Ta(CO)4*": "Ta to 5 Al and 1 Ta; C to 2 Al and 1 Ta; O to 1 Al", "CpH*": "C to 1 Al (×2)"}, "at_the_top": {"bonds_to_the_slab_Å": {"Ta1–Al(s)": [2.63, 2.8], "Ta1–Ta(s)": [3.28], "C8–Al(s)": [2.15], "C14–Ta(s)": [2.15], "C14–Al(s)": [2.16, 2.31], "O15–Al(s)": [1.88, 1.9], "C16–Al(s)": [2.31], "O17–Al(s)": [1.98], "H20–Al(s)": [1.88], "H20–Ta(s)": [2.16]}, "own_bonds_Å": {"C2–C4": 1.41, "C4–C6": 1.4, "C6–C8": 1.44, "C2–C10": 1.41, "C8–C10": 1.47, "Ta1–C12": 2.07, "C12–O13": 1.16, "Ta1–C14": 2.02, "C14–O15": 1.48, "Ta1–C16": 2.04, "C16–O17": 1.25, "Ta1–C18": 2.15, "C18–O19": 1.16}, "bader_charge_e": -4.07, "bader_charges_e": {"Ta1": 1.31, "C2": -0.05, "C4": -0.13, "C6": -0.07, "C8": -0.45, "C10": -0.15, "C12": 0.74, "O13": -1.1, "C14": -0.9, "O15": -1.36, "C16": 0.07, "O17": -1.3, "C18": 0.66, "O19": -1.12}, "work_function_eV": {"clean": 4.01, "with_it": 4.46}, "d_band_centre_of_the_bonded_atoms_when_clean_eV": 0.47, "largest_move_of_a_slab_atom_Å": 0.87, "wavenumbers_cm-1": "860i 72i 17 22 42 63 70 72 78 88 98 125 156 223 225 235 258 305 322 340 342 360 375 381 388 423 431 441 504 543 561 592 673 727 751 762 805 817 826 858 913 967 996 1029 1051 1064 1091 1221 1294 1348 1398 1417 1431 1866 1942 2983 3060 3084 3115 3122"}}, "notes": ["Whatever has over nine atoms other than H is in a wider cell than the rest. Each energy is taken against its own cell's clean slab."], "notes_on_the_results": {"doubts": ["The top moves an atom of the slab by 0.87 Å, so it doesn't simply lie on the face as that was cut."]}, "run_times": ["a search for a fragment's poses with the learned potential PET-MAD (131 atoms): 2,718 s on 16 vCPUs (Intel Xeon).", "a search for a step's saddles with the learned potential PET-MAD (132 atoms): 9,570 s on 16 vCPUs (Intel Xeon).", "rev-vdW-DF2 search for a saddle and its ends in our DFT code, with the learned potential PET-MAD choosing the steps (132 atoms): 27,002 s on 16 vCPUs (AMD EPYC).", "rev-vdW-DF2 relaxation of a slab in our DFT code (112 atoms): 74 s on 16 vCPUs (AMD EPYC).", "rev-vdW-DF2 single point on a slab in our DFT code, with a search for lower electronic states, 2 runs (112 atoms): 42 to 577 s each on 16 vCPUs (AMD EPYC).", "r²SCAN+rVV10 single point on a slab in our DFT code, with a search for lower electronic states, 2 runs (112 to 132 atoms): 257 to 314 s each on 16 vCPUs (AMD EPYC).", "optB88-vdW single point on a slab in our DFT code, with a search for lower electronic states, 2 runs (112 to 132 atoms): 99 to 103 s each on 16 vCPUs (AMD EPYC).", "RPBE single point on a slab in our DFT code, with a search for lower electronic states, 2 runs (112 to 132 atoms): 89 to 199 s each on 16 vCPUs (Intel Xeon).", "searches for saddles and their ends with a learned potential, and not DFT (132 atoms): 41 s on one shared H100.", "rev-vdW-DF2 relaxation of a held top in our DFT code, with the learned potential PET-MAD choosing the steps (132 atoms): 522 s on 16 vCPUs (AMD EPYC).", "rev-vdW-DF2 single point on a slab in our DFT code, with a search for lower electronic states (132 atoms): 831 s on 32 vCPUs (Intel Xeon).", "rev-vdW-DF2 force constants of an adsorbate by finite differences in our DFT code, 4 runs (132 atoms): 1,474 to 4,996 s each on 16 vCPUs (AMD EPYC, Intel Xeon)."]}